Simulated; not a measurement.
{"formula": "Na2CdTiF8", "space_group": "Cmmm", "property": "Bader charges", "method": {"name": "r²SCAN, with Bader's analysis of the density", "program": "our DFT code", "known_error": "In our tests on over 100 crystals, our DFT code's and VASP's mean charges of an element differed by 0.01 e in the median, and by about 0.3 e at most, in perchlorates, where our DFT code's match a calculation with all the electrons."}, "notes": ["Sites are numbered by element in the order of the structure's list, and are given only where an element's atoms differ by 0.05 e or more.", "A Bader charge is not an oxidation state: in a salt it's usually smaller, and in an alloy it also counts how the atoms share the space.", "Our own script averages the atoms' charges, and gives any maximum of the density on a bond between two like atoms of a non-metal or metalloid to those atoms.", "The remaining notes are on the crystal's structure and ground state.", "The gap of a halide in r²SCAN is typically 25 to 35% too narrow, by our tests."], "values": {"mean_charges_e": {"Na": 0.91, "Cd": 1.5, "Ti": 2.55, "F": -0.73}, "charges_of_unlike_sites_e": {"F1": -0.78, "F2": -0.72, "F3": -0.72}, "mean_basin_volumes_Å3": {"Na": 8.1, "Cd": 16.2, "Ti": 6.5, "F": 16.2}}, "structure": {"cell": {"a": 6.906, "b": 7.12, "c": 6.835}, "sites": [["Na", "4k", 0, 0, 0.2515], ["Cd", "2b", 0.5, 0, 0], ["Ti", "2c", 0.5, 0, 0.5], ["F", "4g", 0.203, 0, 0], ["F", "4h", 0.2304, 0, 0.5], ["F", "8n", 0, 0.3191, 0.2987]], "relaxed_in": "r²SCAN", "starting_structure": "a calculated one from the Alexandria database"}, "ground_state": {"method": "r²SCAN", "program": "our DFT code", "energy_above_hull_meV_per_atom": 62, "magnetic_order": "none"}, "run_times": {"this_property": ["Our DFT code, r²SCAN single point with Bader charges (12 atoms, 216 k-points): 20 s on 4 vCPUs (Intel Xeon)."]}}